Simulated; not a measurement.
{"material": "amorphous SiO₂/largely crystalline HfO₂ with an oxide layer of 75% Gd and 25% Ge", "family": "dipole layers between amorphous silica and largely crystalline hafnia", "design": {"dopant": "Ge", "codopant": "Gd", "share": 75}, "added_cations_1e14_per_cm2": {"Gd": 5.44, "Ge": 1.81}, "method": "Learned potentials made this structure. NEP89 quenched the two films, and PET-MAD relaxed them, and then, with every mass set to 25 u, melted the middle of the stack at 5000 K, held it at 3200 K for 4.5 ps, cooled it to 1400 K in 9 ps and then to 100 K, and relaxed it. r²SCAN in VASP at 420 eV (PAW, Γ point, dipole correction) then relaxed it for up to 12 steps, towards 0.12 eV/Å. Atoms tagged 0 stayed where the potentials put them, and those tagged 2 moved as one body. A threshold shift is the vacuum step of a blank, which is the same stack with a layer of HfO₂, less this stack's. The learned potential is poor for open 4f shells, so it melted Y in place of Gd, and only the DFT relaxation tells the two apart. There Gd is trivalent, with its 4f electrons held in the core, so their levels are left out of the gap. Our DFT code has no PAW file of Eu, Gd or Yb with 4f in the core, so VASP calculated these cells. The undoped ones are our DFT code's.", "check_against_measurements": "This method missed its check: for six elements, differences between mean shifts were 0.32 V off, where 0.25 was allowed and predicting no change gives 0.44. That supports a large change's direction, and not its size. The other quantities are unchecked. Measured with Gd alone, in other stacks: about −0.35 V from a cap of unknown dose, though +0.11 V without the gate's silicon overlayer (Caraveo-Frescas et al., Applied Physics Letters, 2012). No measured shift was compared for Ge.", "limits": "There is no silicon channel, gate metal or fixed charge, and the layer was put at the interface by hand. The potentials have no explicit long-range electrostatics. PET-MAD's energies favour large dipoles more than r²SCAN's do, so it probably exaggerates differences between layers. The slab's free faces can set its gap. The melt's height is fixed by an assumed volume for each oxide, which the added thickness mostly repeats.", "note": "This is one small glass. Its step scatters from glass to glass by 0.6 to 1.2 V, depending on the layer, so only the mean of many is a prediction. A state's shares are of its weight inside VASP's PAW spheres, and another division would give other shares.", "zero_of_the_shifts": "The blank only adds HfO₂ to HfO₂, which should shift nothing, yet its vacuum step lies 0.26 ± 0.05 V from that of the stack with no layer, for an unknown cause. So the zero of these shifts is unsure by about that much, and those from the blank were mostly more negative than the measured ones.", "threshold_shift_of_all_cells_V": {"mean": -0.382, "standard_error": 0.074, "cells": 127, "mean_from_the_stack_with_no_layer": -0.122}, "r2SCAN": {"vacuum_step_hafnia_less_silica_eV": -0.389, "slab_gap_eV": 3.78, "highest_filled_state_shares": {"O": 0.88, "Si": 0.0, "Hf": 0.02, "Gd": 0.1, "Ge": 0.0}, "lowest_empty_state_shares": {"O": 0.43, "Si": 0.08, "Hf": 0.15, "Gd": 0.09, "Ge": 0.25}, "threshold_shift_V": -0.963, "largest_force_left_eV_per_angstrom": 0.156, "dopants": {"Gd": {"effective_coordination_number": 5.24, "oxygen_bond_angstrom": 2.284, "share_of_its_oxygens_on_Si": 0.17, "share_of_its_oxygens_on_Hf": 0.7}, "Ge": {"effective_coordination_number": 3.95, "oxygen_bond_angstrom": 1.753, "share_of_its_oxygens_on_Si": 0.38, "share_of_its_oxygens_on_Hf": 0.5}}, "Si_O_Si_bridges": 45, "oxygens_on_one_Si": 6, "O_O_bonds": 0}, "structure_from_the_learned_potentials": {"cell_angstrom": [10.5, 10.5, 29.0], "elements": "O O O O Si O O Si O Si O Si O O O O O Si Si O O Si Si Si O Si O O O Si O O O Si Si O O O Si O Si O O Si O Si O O Si O O O O O Si O O O O O O Si O Si Si O O O Si O O Si O O Hf O O O O O Hf O Hf Hf O O O Hf Hf O Hf Hf O O Hf Hf O O O O O O O O O Hf O O Hf Hf O O O O O O O Hf O O O Hf Hf Hf O Hf Hf O O O Hf O O O Hf O O O Hf O Hf O Hf O O Gd O O O O O Ge Gd Gd O Ge Gd Gd O Gd O O O O O", "tags": "111010101100111010101010011111110101000001110000000000011001110011110001112212122212112122222111111122121221212212112121112111222212211221112122111111111111111111111", "positions_angstrom": [[5.063, 4.669, 11.35], [7.696, 8.264, 9.622], [2.727, 0.451, 14.969], [5.884, 2.443, 5.456], [0.619, 1.757, 11.538], [0.564, 1.267, 5.371], [5.584, 0.895, 9.827], [8.22, 1.629, 8.256], [8.928, 6.062, 9.27], [3.922, 5.47, 10.499], [4.979, 0.571, 7.221], [3.121, 4.092, 7.638], [6.46, 8.871, 11.908], [0.388, 9.247, 9.66], [0.939, 7.938, 11.863], [8.508, 2.124, 5.216], [9.07, 9.266, 11.629], [9.2, 8.319, 5.833], [1.487, 8.314, 8.93], [8.0, 7.351, 5.227], [7.001, 2.388, 12.075], [5.835, 0.018, 8.474], [7.794, 8.322, 11.242], [1.862, 1.843, 8.733], [3.276, 1.653, 5.587], [4.322, 7.941, 8.95], [8.333, 1.98, 9.784], [3.38, 4.772, 9.127], [10.484, 5.522, 11.381], [1.234, 6.509, 11.098], [8.194, 4.318, 11.029], [1.283, 6.805, 9.506], [7.012, 6.582, 7.504], [8.963, 5.7, 10.845], [3.934, 6.487, 6.125], [2.988, 8.764, 9.346], [9.583, 1.3, 7.452], [5.411, 6.386, 5.431], [4.66, 1.943, 6.405], [0.157, 7.94, 5.184], [6.974, 6.236, 5.903], [0.776, 0.152, 11.824], [3.129, 1.517, 9.723], [8.321, 2.74, 11.171], [1.915, 0.639, 7.641], [9.534, 1.0, 5.849], [1.792, 3.168, 7.77], [2.84, 7.321, 5.266], [8.152, 7.243, 8.464], [7.395, 0.229, 8.068], [2.162, 9.77, 5.38], [4.149, 7.168, 7.567], [7.429, 4.682, 5.584], [3.195, 5.057, 6.35], [1.643, 8.293, 5.763], [4.135, 10.103, 11.561], [4.67, 6.856, 10.095], [9.048, 9.944, 5.582], [7.467, 2.858, 7.498], [8.17, 6.81, 11.718], [4.343, 2.103, 11.994], [5.075, 9.346, 12.695], [4.41, 3.12, 7.495], [1.981, 0.748, 5.996], [4.254, 1.011, 10.771], [0.7, 1.982, 9.887], [5.49, 8.993, 8.72], [1.59, 2.555, 12.487], [7.337, 3.072, 5.89], [9.196, 7.953, 7.436], [1.437, 8.235, 7.36], [0.164, 9.283, 11.284], [1.248, 7.627, 15.891], [2.132, 8.778, 18.176], [2.24, 0.529, 23.388], [0.488, 6.927, 23.813], [5.592, 6.292, 18.72], [2.244, 9.775, 21.804], [7.669, 0.578, 19.166], [5.741, 9.783, 21.801], [9.24, 0.53, 23.386], [5.741, 7.256, 22.002], [9.295, 9.882, 19.672], [5.74, 0.532, 23.385], [3.249, 4.611, 14.623], [9.595, 0.67, 14.399], [5.74, 2.006, 21.995], [7.318, 1.945, 17.65], [7.492, 8.369, 22.284], [7.491, 4.487, 23.758], [5.74, 5.782, 23.389], [0.492, 3.115, 22.286], [3.992, 4.486, 23.761], [0.487, 3.3, 20.136], [4.79, 4.26, 15.748], [0.581, 2.154, 18.324], [5.931, 8.712, 18.078], [2.704, 6.247, 18.635], [7.578, 5.861, 20.145], [0.352, 5.753, 19.718], [0.491, 4.485, 23.758], [9.241, 7.251, 21.992], [0.493, 8.639, 20.182], [7.494, 6.929, 23.811], [7.466, 8.684, 20.207], [7.492, 3.119, 22.284], [2.241, 7.248, 21.998], [9.129, 8.548, 18.21], [3.99, 8.367, 22.288], [9.159, 4.588, 19.583], [7.491, 9.737, 23.759], [0.489, 9.734, 23.755], [5.86, 3.505, 17.863], [2.241, 1.998, 21.997], [3.932, 0.77, 19.986], [4.057, 8.668, 19.984], [3.989, 6.928, 23.816], [5.942, 4.601, 19.716], [9.242, 2.001, 21.997], [8.88, 5.937, 18.009], [4.062, 3.63, 20.041], [2.079, 4.749, 19.736], [3.99, 3.118, 22.286], [4.094, 7.586, 17.986], [4.025, 2.49, 16.266], [2.235, 10.025, 19.706], [2.24, 5.778, 23.39], [5.74, 4.534, 21.803], [3.99, 1.678, 23.812], [3.992, 9.736, 23.762], [3.891, 2.191, 18.439], [7.49, 1.68, 23.81], [9.238, 9.778, 21.801], [8.306, 2.665, 15.792], [5.721, 10.046, 19.604], [9.242, 4.528, 21.8], [0.491, 1.676, 23.816], [7.444, 3.318, 20.132], [7.479, 7.282, 18.69], [4.5, 6.148, 16.362], [9.24, 5.781, 23.384], [2.342, 0.88, 17.976], [0.492, 8.364, 22.284], [2.243, 4.527, 21.805], [5.656, 10.453, 13.774], [7.512, 1.227, 14.115], [0.731, 2.68, 16.022], [0.424, 0.647, 19.698], [9.193, 2.973, 18.241], [5.808, 3.584, 14.07], [5.409, 0.899, 18.035], [9.796, 1.722, 15.756], [4.757, 0.085, 15.848], [0.459, 7.227, 18.118], [3.796, 8.693, 16.27], [5.489, 3.34, 12.376], [3.113, 7.018, 14.841], [2.314, 2.522, 14.504], [2.198, 3.452, 18.218], [1.524, 9.773, 16.263], [10.123, 0.63, 17.147], [2.651, 5.817, 11.494], [6.869, 0.731, 16.086], [4.278, 8.157, 13.391], [9.582, 2.202, 11.983]]}, "structure_after_r2SCAN": {"cell_angstrom": [10.5, 10.5, 29.0], "elements": "O O O O Si O O Si O Si O Si O O O O O Si Si O O Si Si Si O Si O O O Si O O O Si Si O O O Si O Si O O Si O Si O O Si O O O O O Si O O O O O O Si O Si Si O O O Si O O Si O O Hf O O O O O Hf O Hf Hf O O O Hf Hf O Hf Hf O O Hf Hf O O O O O O O O O Hf O O Hf Hf O O O O O O O Hf O O O Hf Hf Hf O Hf Hf O O O Hf O O O Hf O O O Hf O Hf O Hf O O Gd O O O O O Ge Gd Gd O Ge Gd Gd O Gd O O O O O", "tags": "111010101100111010101010011111110101000001110000000000011001110011110001112212122212112122222111111122121221212212112121112111222212211221112122111111111111111111111", "positions_angstrom": [[5.138, 4.594, 11.183], [7.766, 8.296, 9.603], [2.884, 0.461, 14.613], [5.884, 2.443, 5.456], [0.611, 1.685, 11.463], [0.564, 1.267, 5.371], [5.578, 0.947, 9.795], [8.22, 1.629, 8.256], [8.872, 6.019, 9.28], [3.968, 5.453, 10.462], [4.979, 0.571, 7.221], [3.121, 4.092, 7.638], [6.52, 8.925, 11.794], [0.369, 9.191, 9.666], [0.992, 7.892, 11.851], [8.508, 2.124, 5.216], [9.125, 9.247, 11.682], [9.2, 8.319, 5.833], [1.491, 8.291, 8.928], [8.0, 7.351, 5.227], [7.005, 2.276, 12.077], [5.835, 0.018, 8.474], [7.854, 8.311, 11.217], [1.862, 1.843, 8.733], [3.276, 1.653, 5.587], [4.327, 7.944, 8.949], [8.325, 2.021, 9.769], [3.373, 4.793, 9.098], [10.514, 5.5, 11.352], [1.276, 6.463, 11.074], [8.273, 4.256, 11.16], [1.307, 6.774, 9.484], [7.012, 6.582, 7.504], [8.978, 5.656, 10.858], [3.934, 6.487, 6.125], [2.985, 8.758, 9.342], [9.583, 1.3, 7.452], [5.411, 6.386, 5.431], [4.66, 1.943, 6.405], [0.157, 7.94, 5.184], [6.974, 6.236, 5.903], [0.882, 0.103, 11.796], [3.119, 1.586, 9.738], [8.328, 2.667, 11.211], [1.915, 0.639, 7.641], [9.534, 1.0, 5.849], [1.792, 3.168, 7.77], [2.84, 7.321, 5.266], [8.152, 7.243, 8.464], [7.395, 0.229, 8.068], [2.162, 9.77, 5.38], [4.149, 7.168, 7.567], [7.429, 4.682, 5.584], [3.195, 5.057, 6.35], [1.643, 8.293, 5.763], [4.139, 10.125, 11.47], [4.693, 6.852, 10.073], [9.048, 9.944, 5.582], [7.467, 2.858, 7.498], [8.195, 6.799, 11.702], [4.364, 2.134, 12.01], [5.074, 9.286, 12.536], [4.41, 3.12, 7.495], [1.981, 0.748, 5.996], [4.26, 1.066, 10.761], [0.637, 1.884, 9.817], [5.499, 8.996, 8.734], [1.544, 2.636, 12.279], [7.337, 3.072, 5.89], [9.196, 7.953, 7.436], [1.437, 8.235, 7.36], [0.221, 9.241, 11.296], [1.198, 7.594, 15.447], [2.101, 8.85, 17.722], [2.219, 0.637, 22.934], [0.467, 7.036, 23.359], [5.55, 6.453, 18.38], [2.223, 9.884, 21.35], [7.651, 0.692, 18.852], [5.72, 9.891, 21.347], [9.218, 0.638, 22.932], [5.72, 7.364, 21.548], [9.3, 10.002, 19.191], [5.719, 0.641, 22.931], [3.313, 4.596, 14.4], [9.945, 0.224, 14.41], [5.719, 2.114, 21.541], [7.389, 2.007, 17.301], [7.47, 8.478, 21.83], [7.47, 4.596, 23.304], [5.719, 5.891, 22.935], [0.471, 3.224, 21.832], [3.971, 4.595, 23.307], [0.447, 3.416, 19.727], [4.901, 4.332, 15.566], [0.546, 2.217, 18.04], [5.816, 8.914, 17.625], [2.672, 6.306, 18.196], [7.557, 5.97, 19.707], [0.321, 5.824, 19.257], [0.47, 4.594, 23.304], [9.22, 7.359, 21.538], [0.455, 8.728, 19.718], [7.473, 7.038, 23.357], [7.428, 8.785, 19.753], [7.47, 3.228, 21.83], [2.22, 7.357, 21.544], [9.054, 8.633, 17.769], [3.968, 8.476, 21.834], [9.121, 4.709, 19.149], [7.47, 9.846, 23.305], [0.468, 9.843, 23.301], [6.052, 3.737, 17.364], [2.22, 2.107, 21.543], [3.905, 0.804, 19.571], [4.011, 8.739, 19.577], [3.967, 7.036, 23.362], [5.934, 4.716, 19.27], [9.221, 2.11, 21.543], [8.803, 6.026, 17.578], [4.064, 3.721, 19.584], [2.046, 4.843, 19.307], [3.969, 3.227, 21.832], [4.034, 7.664, 17.602], [4.091, 2.532, 16.013], [2.192, 10.061, 19.278], [2.219, 5.887, 22.936], [5.719, 4.642, 21.349], [3.969, 1.787, 23.358], [3.971, 9.845, 23.308], [3.798, 2.227, 18.09], [7.468, 1.788, 23.356], [9.217, 9.887, 21.347], [8.405, 2.493, 15.229], [5.719, 10.168, 19.217], [9.22, 4.636, 21.346], [0.469, 1.785, 23.362], [7.425, 3.43, 19.695], [7.43, 7.389, 18.262], [4.539, 6.208, 16.054], [9.219, 5.89, 22.93], [2.287, 0.938, 17.619], [0.47, 8.473, 21.83], [2.222, 4.636, 21.351], [5.679, 10.314, 13.653], [7.768, 0.701, 13.832], [0.778, 2.501, 15.789], [0.448, 0.748, 19.431], [9.185, 3.106, 17.805], [5.949, 3.875, 13.919], [5.491, 1.151, 17.756], [9.841, 1.56, 15.543], [4.832, 0.048, 15.707], [0.388, 7.299, 17.636], [3.719, 8.658, 15.838], [5.568, 3.357, 12.336], [3.078, 6.901, 14.465], [2.405, 2.55, 14.28], [2.155, 3.513, 17.838], [1.494, 9.767, 15.712], [9.924, 0.66, 17.107], [2.697, 5.784, 11.473], [7.026, 0.614, 15.851], [4.316, 7.997, 13.03], [9.541, 1.95, 11.98]]}, "run_times": ["melt and quench of 2 cells with the learned potential PET-MAD, 64 runs (165 atoms): 3,140 to 6,475 s each on 4 vCPUs (AMD EPYC, Intel Xeon).", "r²SCAN relaxation in VASP, 128 runs (165 atoms): 1,196 to 7,557 s each on 16 vCPUs (AMD EPYC, Intel Xeon).", "HSE06 single point in VASP, 4 runs (165 atoms): 1,632 to 2,377 s each on 16 vCPUs (AMD EPYC)."]}